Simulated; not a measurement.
{"formula": "Li5NpN4", "space_group": "Immm", "property": "band gap", "method": {"name": "HSE06, without phonons or spin–orbit coupling, but for the values that name the coupling", "program": "dft", "known_error": "In our three tests on gaps that end in an empty f level, HSE06 without spin–orbit coupling lay 0 to 1.1 eV above the measured optical gap."}, "notes": ["The change that spin–orbit coupling makes to the gap is from HSE06 made self-consistent with it.", "Coordinates of k are in the reciprocal axes of the conventional cell.", "The remaining notes are on the crystal's structure and ground state.", "The ground state's two gaps alone don't show whether spin–orbit coupling has inverted the bands."], "structure": {"cell": {"a": 3.412, "b": 5.699, "c": 10.999}, "sites": [["Li", "2a", 0, 0, 0], ["Li", "8l", 0, 0.2275, 0.3207], ["Np", "2d", 0.5, 0, 0.5], ["N", "4h", 0, 0.2349, 0.5], ["N", "4j", 0.5, 0, 0.3169]], "relaxed_in": "r²SCAN", "starting_structure": "a calculated one from the Alexandria database"}, "values": {"band_gap_eV": 1.82, "gap_type": "indirect", "valence_top_at": "zone-boundary point k = (0, 0, 1)", "conduction_bottom_at": "zone-boundary point k = (0.5, 0.5, 0)", "least_direct_gap_eV": 1.95, "least_direct_gap_at": "zone-boundary point k = (0, 0, 1)", "band_gap_with_spin_orbit_eV": 1.5, "least_direct_gap_with_spin_orbit_eV": 1.72}, "ground_state": {"method": "r²SCAN", "program": "dft", "energy_above_hull_meV_per_atom": 69, "band_gap_eV": 0.69, "band_gap_with_spin_orbit_eV": 0.58, "magnetic_order": "none"}, "run_times": {"this_property": ["HSE06 single point with band energies (10 atoms, 135 k-points, bands at 6 k-points): 65 s on 16 vCPUs (Intel Xeon).", "HSE06+SOC single point with band energies (10 atoms, 135 k-points, bands at 3 k-points): 2.7 min on 16 vCPUs (AMD EPYC).", "Together these used 60 vCPU-minutes."]}}